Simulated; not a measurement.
{"formula": "TlNpBr5", "space_group": "C2/c", "property": "Bader charges", "method": {"name": "r²SCAN+U (U = 1 eV on Np), with Bader's analysis of the density", "program": "our DFT code", "known_error": "In our tests on over 100 crystals, our DFT code's and VASP's mean charges of an element differed by 0.01 e in the median, and by about 0.3 e at most, in perchlorates, where our DFT code's match a calculation with all the electrons."}, "notes": ["Sites are numbered by element in the order of the structure's list, and are given only where an element's atoms differ by 0.05 e or more.", "A Bader charge is not an oxidation state: in a salt it's usually smaller, and in an alloy it also counts how the atoms share the space.", "Our own script averages the atoms' charges, and gives any maximum of the density on a bond between two like atoms of a non-metal or metalloid to those atoms.", "The values leave out spin–orbit coupling.", "The remaining notes are on the crystal's structure and ground state.", "The ground state's moments on neptunium are the spins alone, without the orbital moments that spin–orbit coupling brings. The real moments on neptunium, and their order, may be quite different, or they may vanish.", "r²SCAN+U can choose the wrong magnetic order, or give one to a crystal that really has none."], "caution": "The crystal's structure or ground state is in some doubt; see the notes after the results.", "structure": {"cell": {"a": 12.548, "b": 8.569, "c": 11.223, "beta": 113.8}, "sites": [["Tl", "4e", 0, 0.4751, 0.25], ["Np", "4a", 0, 0, 0], ["Br", "4e", 0, 0.0746, 0.25], ["Br", "8f", 0.0901, 0.2938, 1.0069], ["Br", "8f", 0.2166, 0.1209, 0.6228]], "relaxed_in": "r²SCAN+U (U = 1 eV on Np)", "starting_structure": "a calculated one from the Alexandria database"}, "values": {"mean_charges_e": {"Tl": 0.76, "Np": 2.17, "Br": -0.59}, "charges_of_unlike_sites_e": {"Br1": -0.63, "Br2": -0.59, "Br3": -0.56}, "mean_basin_volumes_Å3": {"Tl": 34.4, "Np": 19.8, "Br": 41.0}}, "ground_state": {"method": "r²SCAN+U", "program": "our DFT code", "energy_above_hull_meV_per_atom": 44, "magnetic_order": "ferromagnetic", "kind_of_order_is_decided_in_this_method": false}, "notes_on_the_results": {"notes": ["The basins leave out 6% of the cell, where the density is under 0.001 electrons per bohr³.", "The remaining notes are on the crystal's structure and ground state.", "The magnetic order is undecided, since the lowest states are too close to rank with confidence.", "The gap depends on the order: in r²SCAN+U and on the same k-points, another state, with opposed spins and no net moment, has a gap that is 0.19 eV wider."]}, "run_times": {"this_property": ["Our DFT code, r²SCAN+U single point with Bader charges (14 atoms, 72 k-points, spin-polarised): 81 s on 16 vCPUs (Intel Xeon)."]}}